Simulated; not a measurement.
{"property": "XPS core-level shifts at a defect", "host": "α-Al₂O₃", "formula": "Al2O3", "space_group": "R-3c", "defect": "an interstitial H next to an interstitial O", "symbol": "H_i–O_i(-1)", "charge": -1, "series": ["Core-level shifts of the host's atoms around an interstitial guest next to an interstitial O in α-Al₂O₃"], "method": "Every value is calculated by DFT, and not measured, in the plane-wave PAW program VASP 6.6.1. The cell has 190 sites, on a lattice from r²SCAN in our DFT code, with one mean-value k-point, a cutoff of 410 eV and the PAW files Al_GW, H and O. The start is the lowest state of this charge in an earlier search of many sites, shapes and spins, in r²SCAN and HSE06. Its relaxation is in the meta-GGA r²SCAN, as a closed shell. That state's bonds, charges and core levels are used to choose at most three atoms, within 5.5 Å of the defect. On that structure, r²SCAN, the screened hybrid HSE06 and the GGA PBEsol give each one's binding energy as the difference of two total energies (ΔSCF), without and with a whole core hole. Its electron leaves the cell, the valence electrons relax, and the atoms and the other core electrons are held. The hole has no spin, and there is no spin–orbit coupling. Such an energy holds a constant of the PAW file, so only its shift is given, from a reference in the same supercell. Our own code aligns each cell with the perfect one by its far atoms' core levels, and takes out the potential of a charged defect's images, as Kumagai and Oba's point charges (Phys. Rev. B 89, 195205) in the crystal's calculated static permittivity. Bader charges are from critic2, with the smooth valence density summed in the whole density's basins, so they can differ from all-electron ones. The warm-ups start from neutral atoms' density, which in a charged cell draws a harmless warning from VASP's mixer (BRMIX).", "definitions": "A positive shift is to a higher binding energy. It's that between two peaks of one sample, with one Fermi level, in the limit of few defects. A defect that moves the Fermi level also moves all the peaks together, which isn't counted. A charged defect's own potential is counted, with no screening by free carriers or by a nearby defect of the other sign. The initial-state part is from the Kohn–Sham core level in the ground state, and the screening part is the rest, which is negative where the electrons screen the hole better than at the reference. The final state is the one that an SCF with a closed shell reached, and there are no satellites, widths or intensities. Few atoms lie beside a dilute defect, so a shift doesn't show that its peak could be seen. A small v is a vacancy.", "lab_check": "This method missed its lab check, whose mark was a mean miss of 25%. On 36 shifts of a host's atom with one or two known bonds changed, r²SCAN's mean miss was 0.63 eV, or 56% of the measured shifts' mean size (59% in HSE06 and 52% in PBEsol). Of the 34 that were measured at 0.3 eV or more, it gave 33 the right sign and 1 almost no shift, but it gave the smaller shift of Si–H in silicon the wrong sign. All are lines of O, C, Si, Ge or As, so no metal's line was checked, and none was measured at a lone defect in a bulk crystal. They are of the same bond at a surface, at an interface or in a film, where its strain, screening and charge differ. Our shift was too large in 13 of the 14 where our defect was charged (mostly O–H), and too small in 15 of the 22 where it was neutral. On 6 shifts between two forms of a guest, mostly in heavily doped or implanted samples, r²SCAN's mean miss was 2.55 eV (89%), with every sign right. Most of that miss is from two shifts in SiO₂ between forms of opposite charge, which it made about 2.5 times too large.", "known_error": "In our tests in r²SCAN, a cell about twice as large moved 35 shifts at 16 charged defects by a mean 0.02 eV (1.5% of their mean size) and at most 0.08, and 12 shifts at 6 neutral ones by a mean 0.04 eV (6%) and at most 0.15, at a deep defect in silicon. A cutoff of 600 eV with harder PAW files for the light elements moved 20 shifts by a mean 0.01 eV (0.7%). Like atoms' core levels in the perfect cells differ by up to 0.04 eV, and mostly by under 0.01, so a shift of under 0.1 eV means little. Searching 61 defects again, with three times the random moves, found a lower state at 7 of their 183 stable charges (4%).", "notes": ["H has no core level.", "In our tests on a few gas molecules, the frozen core of this PAW file for Al put two Al 2p shifts a mean 0.15 eV (12%) off all-electron ΔSCF's in PySCF."], "lines": [{"line": "O 1s", "atom": "O3", "which": "an O that is bonded to H, and is on or near a site of its own, 1.0 Å from the nearest part of the defect", "neighbours_in_r²SCAN": "1 H at 0.99 Å, 3 Al at 1.88 to 1.92 Å and 3 O at 2.08 to 2.32 Å", "Bader_charge_in_r²SCAN_e": -1.57, "against": "the line of O in the perfect crystal", "shift_eV": {"r²SCAN": -0.12, "HSE06": -0.11, "PBEsol": -0.15}, "agreement_between_methods": "The three methods agree on the sign. They span 0.04 eV, or 32% of their mean size.", "parts_in_r²SCAN_eV": {"initial_state": -0.39, "screening": 0.27}, "alignment_and_images_included_in_r²SCAN_eV": -0.24, "reference_sites_in_r²SCAN": [{"neighbours": "4 Al at 1.86 to 1.97 Å", "Bader_charge_e": -1.67}]}, {"line": "Al 2p", "atom": "Al7", "which": "the Al whose bonds the defect changes most, or one of several such, which is on or near a site of its own, 1.9 Å from the nearest part of the defect", "neighbours_in_r²SCAN": "7 O at 1.87 to 2.26 Å", "Bader_charge_in_r²SCAN_e": 2.51, "against": "the line of Al in the perfect crystal", "shift_eV": {"r²SCAN": -0.32, "HSE06": -0.28, "PBEsol": -0.34}, "agreement_between_methods": "The three methods agree on the sign. They span 0.06 eV, or 19% of their mean size.", "parts_in_r²SCAN_eV": {"initial_state": -0.26, "screening": -0.06}, "alignment_and_images_included_in_r²SCAN_eV": -0.22, "reference_sites_in_r²SCAN": [{"neighbours": "6 O at 1.86 to 1.97 Å", "Bader_charge_e": 2.51}]}, {"line": "O 1s", "atom": "O1", "which": "of the O at and around the defect, the one with the largest initial-state shift, which is part of the defect itself, on no site of O's own or sharing one", "neighbours_in_r²SCAN": "4 Al at 1.82 to 1.99 Å and 3 O at 2.08 to 2.23 Å", "Bader_charge_in_r²SCAN_e": -1.65, "against": "the line of O in the perfect crystal", "shift_eV": {"r²SCAN": -1.91, "HSE06": -1.88, "PBEsol": -1.81}, "agreement_between_methods": "The three methods agree on the sign. They span 0.10 eV, or 5% of their mean size.", "parts_in_r²SCAN_eV": {"initial_state": -1.98, "screening": 0.07}, "alignment_and_images_included_in_r²SCAN_eV": -0.24, "reference_sites_in_r²SCAN": [{"neighbours": "4 Al at 1.86 to 1.97 Å", "Bader_charge_e": -1.67}]}], "structure_in_r²SCAN": {"shape": "One O lies between the sites, with 4 Al at 1.82 to 1.99 Å and 3 O at 2.08 to 2.23 Å. One H lies between the sites, with 1 O at 0.99 Å. Those two atoms are 2.83 Å apart. Of the host's other atoms, these have drawn apart: Al–O from 1.97 to 2.80 Å.", "largest_force_eV_per_Å": 0.03, "triplet_above_the_closed_shell_at_this_structure_and_k_point_eV": 6.7, "nearest_and_most_shifted_atoms": {"columns": "atom, x, y and z (Å from the defect's middle), Bader charge (e), and initial-state shift (eV; Al 2p and O 1s) from its own site in the perfect crystal, or for one of the defect's own atoms from its reference", "rows": ["O1 0.299 -0.573 -1.258 -1.65 -1.98", "H2 -0.298 0.573 1.258 +0.65 –", "O3 0.372 0.480 0.529 -1.57 -0.39", "O4 -1.171 0.040 2.200 -1.61 -0.50", "Al5 -0.184 -1.342 0.319 +2.50 -0.07", "Al6 2.060 -0.073 -1.634 +2.50 -0.34", "Al7 -0.206 -1.225 -2.940 +2.51 -0.26", "Al8 -0.295 1.503 3.000 +2.50 -0.30", "Al9 -0.285 1.316 -1.041 +2.52 -0.06", "O10 1.618 -1.609 -2.585 -1.66 -1.09", "O11 1.419 1.614 2.172 -1.66 -0.61", "O12 -1.289 0.277 -2.571 -1.66 -1.17", "O13 -1.973 1.295 -0.193 -1.67 -0.30", "Al14 2.070 0.117 1.246 +2.51 -0.25", "O15 1.151 1.421 -2.356 -1.67 -0.31", "Al16 -2.694 0.034 1.160 +2.51 -0.27", "Al17 2.096 -2.768 -3.815 +2.50 -0.74", "O18 0.438 -2.640 -4.572 -1.67 -0.71", "O19 -1.785 -1.343 -4.556 -1.66 -0.75", "O20 3.643 -2.782 -2.367 -1.67 -0.60"]}, "primitive_cell_Å": ["-4.7596 0.0000 0.0000", "2.3798 -4.1219 0.0000", "-2.3798 1.3740 4.3321"], "supercell_matrix": [[-2, -3, -1], [0, 2, -1], [3, 0, -1]], "nearest_image_Å": 12.7}, "run_times": ["r²SCAN relaxation in VASP, with core levels and a triplet's single point (192 atoms): 595 s on 16 vCPUs (Intel Xeon).", "r²SCAN relaxation of the perfect cell in VASP, with core levels and Bader charges (190 atoms): 284 s on 16 vCPUs (AMD EPYC).", "r²SCAN single point in VASP, and its Bader charges in critic2, 2 runs (190 to 192 atoms): 217 to 226 s each on 16 vCPUs (AMD EPYC).", "r²SCAN single points without a core hole and with each, in VASP, from a semilocal warm-up, 3 runs (190 to 192 atoms): 305 to 809 s each on 16 vCPUs (AMD EPYC).", "HSE06 single point without a core hole, in VASP, from a semilocal warm-up, 2 runs (190 to 192 atoms): 979 to 1,042 s each on 16 vCPUs (AMD EPYC).", "HSE06 single point with a core hole, in VASP, from a semilocal warm-up, 5 runs (190 to 192 atoms): 1,090 to 1,473 s each on 16 vCPUs (AMD EPYC, Intel Xeon).", "PBEsol single points without a core hole and with each, in VASP, from a semilocal warm-up, 3 runs (190 to 192 atoms): 177 to 473 s each on 16 vCPUs (AMD EPYC).", "PBEsol single point without a core hole, in VASP, from a semilocal warm-up (190 atoms): 63 s on 16 vCPUs (Intel Xeon)."]}